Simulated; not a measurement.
{"formula": "Y6MoO12", "space_group": "R-3", "property": "Seebeck coefficient against doping and temperature", "of": {"carriers": "holes"}, "method": {"name": "Boltzmann equation at a constant relaxation time, on HSE06's bands with spin–orbit coupling, as our own script fitted them to its levels and r²SCAN's", "program": "The DFT code and BoltzTraP2 26.3.1", "known_error": "In our only tests with gaps over 1 eV in r²SCAN, on three oxides and TiCoSb, whose gaps reach 2.2 eV, it fell short of all 14 measured coefficients, typically by a third."}, "notes": ["BoltzTraP2 interpolated the bands from 155 k-points that symmetry leaves distinct, and misses further points near the edges by about 2 meV.", "Each mass is that of one parabolic band with as many holes and the same conductivity or Seebeck coefficient.", "The values without an axis are for grains of all orientations side by side.", "While one sign of carrier conducts, the coefficient depends on how the relaxation time changes with energy, and not on its length. The second set of values has scattering in proportion to the density of states, which in doped crystals missed measurements by more, nearly always falling short, and sometimes had the wrong sign.", "Doping only moves the Fermi level in the static crystal's bands, which is crude at 10²¹ per cm³. Phonon drag and polarons are left out, and whether the crystal can be so doped or so heated isn't calculated.", "The remaining notes are on the crystal's structure and ground state.", "The gap in r²SCAN is typically 20 to 30% too narrow, by our tests."], "caution": "Some of these results are doubtful; see the notes after them.", "values": {"net_doping_per_cm3": [1e+18, 1e+19, 1e+20, 1e+21], "seebeck_coefficient_microvolt_per_K": {"300 K": [766, 567, 370, 178], "600 K": [824, 626, 427, 229], "900 K": [849, 650, 452, 252]}, "seebeck_coefficient_with_scattering_by_density_of_states_microvolt_per_K": {"300 K": [714, 515, 319, 139], "600 K": [819, 620, 423, 232], "900 K": [866, 668, 470, 274]}, "seebeck_coefficient_by_axis_microvolt_per_K": {"a": {"300 K": [765, 567, 369, 177], "600 K": [822, 623, 425, 226], "900 K": [844, 646, 447, 247]}, "c": {"300 K": [767, 569, 372, 180], "600 K": [836, 637, 439, 242], "900 K": [871, 673, 474, 276]}}, "conductivity_over_relaxation_time_1e18_per_ohm_m_s": {"300 K": [0.007, 0.07, 0.69, 6.1], "600 K": [0.0045, 0.045, 0.44, 4.2], "900 K": [0.0035, 0.035, 0.34, 3.3]}, "conductivity_over_relaxation_time_by_axis_1e18_per_ohm_m_s": {"a": {"300 K": [0.0089, 0.089, 0.87, 7.7], "600 K": [0.0056, 0.056, 0.56, 5.2], "900 K": [0.0042, 0.042, 0.42, 4.0]}, "c": {"300 K": [0.0034, 0.034, 0.33, 2.9], "600 K": [0.0022, 0.022, 0.22, 2.1], "900 K": [0.0019, 0.019, 0.19, 1.8]}}, "fermi_level_below_the_valence_band_top_eV": {"300 K": [-0.18, -0.12, -0.06, 0.01], "600 K": [-0.41, -0.29, -0.17, -0.04], "900 K": [-0.65, -0.47, -0.29, -0.11]}, "conductivity_mass_in_electron_masses": {"300 K": [4.0, 4.0, 4.1, 4.6], "600 K": [6.3, 6.3, 6.3, 6.8], "900 K": [8.2, 8.2, 8.2, 8.6]}, "seebeck_mass_in_electron_masses": {"300 K": [8.2, 8.2, 8.2, 7.9], "600 K": [6.5, 6.5, 6.4, 6.1], "900 K": [5.2, 5.2, 5.2, 5.0]}, "highest_power_factor_over_relaxation_time_1e10_W_per_m_K2_s": {"300 K": 19, "600 K": 22, "900 K": 21}, "doping_at_that_power_factor_per_cm3": {"300 K": 9e+20, "600 K": 1e+21, "900 K": 1e+21}, "seebeck_coefficient_at_that_power_factor_microvolt_per_K": {"300 K": 184, "600 K": 229, "900 K": 252}, "gap_of_these_bands_eV": 3.63}, "structure": {"cell": {"a": 9.75, "c": 9.326}, "sites": [["Y", "18f", 0.0424, 0.2551, 0.6439], ["Mo", "3a", 0, 0, 0], ["O", "18f", 0.032, 0.2235, 0.4003], ["O", "18f", 0.0382, 0.1828, 0.888]], "relaxed_in": "r²SCAN", "starting_structure": "a calculated one from the Materials Cloud three-dimensional crystals database, as copied in the data set Massive Atomic Diversity"}, "ground_state": {"method": "r²SCAN", "program": "dft", "energy_above_hull_meV_per_atom": 0, "magnetic_order": "none"}, "notes_on_the_results": {"notes": ["The bands are r²SCAN's, corrected by a fit to HSE06's own levels at 36 k-points. Near the edges the fit misses a point that is left out of it by about 3 meV, on average.", "The bands have a gap of 3.63 eV, against a gap of 2.62 eV in r²SCAN with spin–orbit coupling.", "Within 0.3 eV of their top, the valence bands have maxima at a point near k = (0.43, −0.38, 0.17) (6 valleys), at the zone-boundary point k = (0.5, 0.5, 0) (3 valleys, 0.07 eV lower), at Γ (one valley, 0.15 eV lower) and at the zone-boundary point k = (0, 1, 0.5) (one valley, 0.28 eV lower). Here k is in the reciprocal axes of the conventional cell. Valleys with a barrier of under 15 meV between them count as one.", "The highest power factor is sought among the dopings of 10¹⁷ to 10²¹ per cm³ that give the coefficient the carriers' own sign, and leave the Fermi level within 0.5 eV of the gap. At 600 and 900 K it is still rising at one of those limits."]}, "run_times": {"this_property": ["r²SCAN+SOC single point with band energies, 5 runs (19 atoms, 54 k-points): from 36 s (bands at 32 k-points) to 2.9 min (bands at 80 k-points) on 16 vCPUs (AMD EPYC), summing to 7.6 min.", "Gaussian-process model of a hybrid's correction to the bands, 3 runs: 2 s each on 4 vCPUs (Intel Xeon), summing to 6 s.", "HSE06+SOC single point with band energies, 4 runs (19 atoms, 3×3×3 k-mesh, light settings): from 1.9 min (bands at 6 k-points) to 14 min (bands at 9 k-points) on 32 vCPUs, summing to 34 min.", "BoltzTraP2, band interpolation and Boltzmann transport (19 atoms, 15 bands, 155 irreducible k-points): 5 s on 4 vCPUs (Intel Xeon).", "BoltzTraP2, band interpolation and search for valleys (19 atoms, 15 bands, 155 irreducible k-points): 2 s on 4 vCPUs (Intel Xeon).", "Together these used 20 vCPU-hours."]}}